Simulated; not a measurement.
{"formula": "K3MnCrO8", "space_group": "R3m", "property": "Raman spectrum", "method": {"name": "harmonic modes at Γ, from force constants, Born charges and Raman tensors by perturbation theory in r²SCAN, with Placzek's formula for a powder's areas at 532 nm and 300 K, off resonance", "program": "The DFT code, with our own scripts for the modes, their symmetries and their areas", "known_error": "In our tests on 40 insulators, half of 110 measured Raman lines were met within 1.4%, and nine in ten within 7%; the line of largest area was the one that is measured strongest in 8 of 10 crystals (whose spectra we took from memory), and no efficiency was set against a measured one."}, "notes": ["Strongest means of largest area. Widths aren't calculated, and a narrow line may stand taller.", "Only a few kinds of bond are examined in naming a mode's motion, so it may also stretch others."], "caution": "Some of these results are doubtful; see the notes after them.", "values": {"lines_allowed_by_symmetry": 22, "strongest_line_cm-1": 936, "strongest_line_percent_of_area": 28, "strongest_line_efficiency_1e-9_per_cm_per_sr": 970, "total_efficiency_1e-9_per_cm_per_sr": 3500, "lines": [{"frequency_cm-1": 48, "symmetry": "E", "area_percent_of_strongest": null, "kinetic_energy_and_motion": "O 50%, K 48%"}, {"frequency_cm-1": 79, "symmetry": "E", "area_percent_of_strongest": 25, "kinetic_energy_and_motion": "O 53%, Mn 25%, Cr 16%"}, {"frequency_cm-1": 108, "symmetry": "A1", "area_percent_of_strongest": 6, "kinetic_energy_and_motion": "K 34%, O 33%, Mn 20%"}, {"frequency_cm-1": 111, "symmetry": "E", "area_percent_of_strongest": 5, "kinetic_energy_and_motion": "O 81%, K 18%"}, {"frequency_cm-1": 115, "symmetry": "E", "area_percent_of_strongest": 2, "kinetic_energy_and_motion": "K 75%, O 17%"}, {"frequency_cm-1": 131, "symmetry": "E", "area_percent_of_strongest": 1, "kinetic_energy_and_motion": "K 82%, O 15%"}, {"frequency_cm-1": 151, "symmetry": "E", "area_percent_of_strongest": 5, "kinetic_energy_and_motion": "O 59%, K 37%"}, {"frequency_cm-1": 151, "symmetry": "A1", "area_percent_of_strongest": "<1", "kinetic_energy_and_motion": "K 71%, O 16%"}, {"frequency_cm-1": 157, "symmetry": "A1", "area_percent_of_strongest": 21, "kinetic_energy_and_motion": "K 80%"}, {"frequency_cm-1": 171, "symmetry": "A1", "area_percent_of_strongest": 39, "kinetic_energy_and_motion": "K 81%"}, {"frequency_cm-1": 361, "symmetry": "E", "area_percent_of_strongest": 13, "kinetic_energy_and_motion": "O 100%"}, {"frequency_cm-1": 379, "symmetry": "E", "area_percent_of_strongest": 9, "kinetic_energy_and_motion": "O 100%"}, {"frequency_cm-1": 400, "symmetry": "E", "area_percent_of_strongest": "<1", "kinetic_energy_and_motion": "O 77%, Cr 22%"}, {"frequency_cm-1": 415, "symmetry": "A1", "area_percent_of_strongest": 19, "kinetic_energy_and_motion": "O 80%"}, {"frequency_cm-1": 423, "symmetry": "A1", "area_percent_of_strongest": 22, "kinetic_energy_and_motion": "O 82%"}, {"frequency_cm-1": 424, "symmetry": "E", "area_percent_of_strongest": 7, "kinetic_energy_and_motion": "O 79%, Mn 20%"}, {"frequency_cm-1": 904, "symmetry": "E", "area_percent_of_strongest": 5, "kinetic_energy_and_motion": "O 66%, Cr 34%; stretches Cr–O"}, {"frequency_cm-1": 911, "symmetry": "A1", "area_percent_of_strongest": 4, "kinetic_energy_and_motion": "O 99%; stretches Cr–O"}, {"frequency_cm-1": 929, "symmetry": "A1", "area_percent_of_strongest": 59, "kinetic_energy_and_motion": "O 75%, Cr 25%; stretches Cr–O"}, {"frequency_cm-1": 936, "symmetry": "A1", "area_percent_of_strongest": 100, "kinetic_energy_and_motion": "O 92%; stretches Mn–O"}, {"frequency_cm-1": 969, "symmetry": "E", "area_percent_of_strongest": 3, "kinetic_energy_and_motion": "O 68%, Mn 32%; stretches Mn–O"}, {"frequency_cm-1": 1009, "symmetry": "A1", "area_percent_of_strongest": 14, "kinetic_energy_and_motion": "O 69%, Mn 30%; stretches Mn–O"}], "optical_modes_by_where_symmetry_allows_them": {"Raman and infrared": "10A1 + 12E", "neither Raman nor infrared": "2A2"}, "mean_electronic_permittivity": 3.05}, "structure": {"cell": {"a": 5.755, "c": 21.16}, "sites": [["K", "3a", 0, 0, 0], ["K", "3a", 0, 0, 0.1935], ["K", "3a", 0, 0, 0.4054], ["Mn", "3a", 0, 0, 0.6066], ["Cr", "3a", 0, 0, 0.7921], ["O", "3a", 0, 0, 0.5316], ["O", "3a", 0, 0, 0.8696], ["O", "9b", 0.1547, 0.8453, 0.7653], ["O", "9b", 0.1821, 0.8179, 0.2984]], "relaxed_in": "r²SCAN", "starting_structure": "a calculated one from the Materials Project"}, "ground_state": {"method": "r²SCAN", "program": "dft", "energy_above_hull_meV_per_atom": 8, "magnetic_order": "none"}, "notes_on_the_results": {"notes": ["Its lines under 50 cm⁻¹ aren't counted among the strongest, in the shares or in the efficiencies. They lie close to the laser's own line, and their areas go nearly as the inverse square of an unsure frequency. As calculated, and in percent of the strongest line above 50 cm⁻¹, the area is 2 at 48 cm⁻¹.", "In the vibration at 936 cm⁻¹, with the largest move of an atom taken as 0.1 Å, the first-order changes of length include +0.08 to +0.10 Å for Mn–O (1.59 to 1.60 Å long), −0.10 to +0.05 Å for Cr–O (1.64 Å long) and −0.09 to +0.06 Å for K–O (2.67 to 2.97 Å long, and changing most at 2.90).", "For the three strongest lines above 50 cm⁻¹, the sites with at least 15% of the kinetic energy are: O4 (61%) in the A1 line at 936 cm⁻¹; O2 (30%), Cr (25%), O4 (23%) and O3 (20%) in the A1 line at 929 cm⁻¹; K2 (80%) in the A1 line at 171 cm⁻¹. An element's sites are numbered in the structure's order.", "With a least direct gap of only 1.11 eV in r²SCAN, the Raman strengths are rough, and in our test a gap of 1.2 eV gave ZnO the wrong strongest line. They grow fast as a gap narrows, so any error in the gap shows in them, and a laser of 2.33 eV that is near the real gap, or above it, gives other strengths, by resonance.", "Polar modes are given at their transverse frequencies, with only the Raman area that is scattered within about 15 cm⁻¹ of those. Their longitudinal and oblique waves scatter at other frequencies, up to 1027 cm⁻¹, and are left out of the lines, the total and the shares.", "A separate calculation of its harmonic spectrum, by frozen waves, found no imaginary mode at its own wavevectors.", "The remaining notes are on the crystal's structure and ground state.", "At its size, the gap in r²SCAN is typically 20 to 40% too narrow, by our tests, and can be under half the real one."]}, "run_times": {"this_property": ["r²SCAN DFPT Γ-point phonons, permittivity and Born charges with their ground state (13 atoms, 128 k-points, further k-points of its own for the field's response): 52 s on 16 vCPUs (AMD EPYC).", "r²SCAN DFPT Raman tensors and χ⁽²⁾ with their ground state (13 atoms, 4×4×4 k-mesh, further k-points of its own for the field's response): 74 s on 16 vCPUs (AMD EPYC).", "Together these used 34 vCPU-minutes."]}}